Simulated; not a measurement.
{"conductor": "Mo (bcc)", "boundary": "Σ5 (001) twist boundary", "disorientation_deg": 36.9, "guest": "Ni", "series": ["The resistance that guests add to the Σ5 (001) twist boundary of Mo (bcc)", "The resistance that Ni adds to conductors' grain boundaries"], "method": "Landauer transmission at zero bias between two semi-infinite perfect crystals, from plane-wave PAW DFT in our DFT code, in r²SCAN, PBEsol and LAK (the meta-GGA of Lebeda, Aschebrock and Kümmel), all on one structure. The junction's potential comes from a slab of 166 atoms, with about 15 Å or more of each crystal, k-points that span 38 Å or more, a Gaussian smearing of 0.1 eV and no search for lower electronic states. Each crystal's potential comes from a bulk run of its own. The plane waves fade out smoothly around 480 eV in r²SCAN, 360 eV in PBEsol and 570 eV in LAK. The conductance per area, G, is averaged over the electrons' energies at 300 K, with the atoms at rest, and is summed over 588 inequivalent k-points in r²SCAN, which the program refined. With G₁ and G₂ the perfect crystals' ballistic conductances, the specific resistance is 1/G − (1/G₁ + 1/G₂)/2, a formula that takes the arriving electrons' directions to be randomised. 1 fΩ m² is 10⁻¹⁵ Ω m². Those sizes and methods are of the cell with 2.01 guests per nm². The clean boundary has the same cutoffs, in its own repeat.", "structure_found_by": "The clean boundary is flat, ordered and at 0 K. 1,030 trials on interatomic potentials, ranked by the learned potential PET-MAD, proposed its forms. r²SCAN relaxed the best in a periodic bicrystal, whose boundaries are about 13 Å apart, and this is the lowest that ended soundly, or the simplest that ties with it. It was then set between two perfect crystals at r²SCAN's lattice, which were held at the offset of that bicrystal's grains, and r²SCAN relaxed the 21 Å between them again, in a slab with about 7 Å or more of each. At 1.01 guests per nm², a learned potential proposed the guest's sites, r²SCAN relaxed 7 of them, and the lowest sound one was taken. Each denser cell starts from that site in a smaller repeat, with no new search, so it needn't be the lowest form at its coverage, and whether it would form wasn't calculated. Every cell was relaxed as a bicrystal with guests at one of its two boundaries, whose grains could part and slide, and then between perfect crystals as the clean one was. The guests are an ordered array, and not a random one. The dilute guest had no moment over 0.1 μB, so no cell has spin.", "tests": "On 15 ordered grain boundaries in 11 conductors, 25 Å of each crystal in the slab changed the resistance by at most 0.5%. Relaxing a region about 10 Å thicker around each of those boundaries changed its resistance by at most 2%. As a second code, SIESTA with TBtrans repeated 200 of our smaller ordered boundaries in PBEsol, on the same structures and by the same formula. Of those, 95 had a guest, and 183 were drawn at random. It gave no result on 2 more. Our DFT code's whole resistance differed from SIESTA's by a median 1.3%, and by at most 20%. In seven null tests, in which the guest was the host's own atom in a shaken supercell, the resistance came within 1.5% of the clean boundary's, and our margin for a real change is twice that. Without the refined run, what the guests add in the main method moved by a median 0.2% of the clean boundary's resistance, and by at most 3%, in 51 cells of 19 cases. A null test at copper's coherent twin was then 3.6% off, so without that run the margin is 7% at a boundary that reflects under a tenth.", "lab_check": "We found no usable measurement of what a known amount of an impurity adds to a boundary's resistance. On elemental metals' clean boundaries this method missed its lab check, as in earlier studies, since real polycrystals resisted up to several times as much.", "the_dilute_site": {"about": "In r²SCAN, PBEsol and RPBE, on r²SCAN's structures, scaled to each method's lattice, at a fixed length and at 0 K. A negative energy favours the boundary over the guest's lowest site in the bulk. In 20 tests, twice the area moved such an energy by about 0.04 eV on average (3 to 6% of the mean size), and by 0.2 eV at most. The lab check above isn't of these energies.", "sort": "in place of Mo", "distance_from_the_boundary's_plane_A": 0.55, "segregation_energy_eV": {"r²SCAN": -1.27, "PBEsol": -1.19, "RPBE": -1.1}}, "by_coverage": [{"guests_per_nm2": 1.01, "guests'_spacing_along_their_rows_and_between_those_A": [10.0, 9.9], "doubts": ["Some of these results are doubtful; see the notes after them."], "results": {"r²SCAN": {"specific_resistance_fOhm_m2": 1.11, "conductance_per_fOhm_m2": 0.5219, "perfect_crystal's_ballistic_conductance_per_fOhm_m2": 1.24, "percent_of_channels_reflected": 57.8, "percent_that_must_reflect_for_want_of_a_channel_at_the_same_wavevector_of_this_cell": 4.0, "program's_estimate_of_the_k_sum's_error_in_the_conductance_percent": 0.7}, "PBEsol": {"specific_resistance_fOhm_m2": 1.05, "conductance_per_fOhm_m2": 0.5443, "perfect_crystal's_ballistic_conductance_per_fOhm_m2": 1.27, "percent_of_channels_reflected": 57.2, "percent_that_must_reflect_for_want_of_a_channel_at_the_same_wavevector_of_this_cell": 4.0, "program's_estimate_of_the_k_sum's_error_in_the_conductance_percent": 0.7}, "LAK": {"specific_resistance_fOhm_m2": 1.19, "conductance_per_fOhm_m2": 0.4942, "perfect_crystal's_ballistic_conductance_per_fOhm_m2": 1.2, "percent_of_channels_reflected": 58.7, "percent_that_must_reflect_for_want_of_a_channel_at_the_same_wavevector_of_this_cell": 3.0, "program's_estimate_of_the_k_sum's_error_in_the_conductance_percent": 0.7}}, "clean_boundary's_specific_resistance_fOhm_m2": {"r²SCAN": 1.12, "PBEsol": 1.07, "LAK": 1.19}, "added_resistance_fOhm_m2": {"r²SCAN": -0.01, "PBEsol": -0.02, "LAK": 0.0}, "added_as_percent_of_the_clean": {"r²SCAN": -1, "PBEsol": -2, "LAK": 0}, "agreement": "The change is within our margin of 3% in every method.", "in_r²SCAN": {"guest's_neighbours_within_1.25_times_its_shortest_bonds_A": {"Mo": [2.49, 2.5, 2.58, 2.59, 2.59, 2.73, 2.74, 2.76, 2.81, 2.83]}, "widening_over_the_clean_boundary_A": -0.04, "grains'_slide_from_the_start_A": 0.04, "largest_change_in_a_distance_under_3.5_A_from_the_start_A": 0.14, "guest's_Bader_charge_e": -0.64}, "notes_on_the_results": {"doubts": ["In r²SCAN and PBEsol and LAK this cell or the clean one lacks the second, refined self-consistent run, so their difference is less sure.", "In the transmission's longer slab r²SCAN leaves a force of 0.11 eV/Å on a relaxed atom."]}}, {"guests_per_nm2": 2.01, "guests'_spacing_along_their_rows_and_between_those_A": [7.0, 7.1], "doubts": ["Some of these results are doubtful; see the notes after them."], "results": {"r²SCAN": {"specific_resistance_fOhm_m2": 1.04, "conductance_per_fOhm_m2": 0.5411, "perfect_crystal's_ballistic_conductance_per_fOhm_m2": 1.23, "percent_of_channels_reflected": 56.2, "percent_that_must_reflect_for_want_of_a_channel_at_the_same_wavevector_of_this_cell": 7.0, "program's_estimate_of_the_k_sum's_error_in_the_conductance_percent": 0.7}, "PBEsol": {"specific_resistance_fOhm_m2": 0.989, "conductance_per_fOhm_m2": 0.5635, "perfect_crystal's_ballistic_conductance_per_fOhm_m2": 1.27, "percent_of_channels_reflected": 55.7, "percent_that_must_reflect_for_want_of_a_channel_at_the_same_wavevector_of_this_cell": 7.0, "program's_estimate_of_the_k_sum's_error_in_the_conductance_percent": 0.6}, "LAK": {"specific_resistance_fOhm_m2": 1.1, "conductance_per_fOhm_m2": 0.5151, "perfect_crystal's_ballistic_conductance_per_fOhm_m2": 1.2, "percent_of_channels_reflected": 56.9, "percent_that_must_reflect_for_want_of_a_channel_at_the_same_wavevector_of_this_cell": 6.0, "program's_estimate_of_the_k_sum's_error_in_the_conductance_percent": 0.6}}, "clean_boundary's_specific_resistance_fOhm_m2": {"r²SCAN": 1.12, "PBEsol": 1.07, "LAK": 1.19}, "added_resistance_fOhm_m2": {"r²SCAN": -0.08, "PBEsol": -0.08, "LAK": -0.08}, "added_as_percent_of_the_clean": {"r²SCAN": -7, "PBEsol": -7, "LAK": -7}, "agreement": "All 3 methods with a value have it lower the resistance, by 7%.", "in_r²SCAN": {"guest's_neighbours_within_1.25_times_its_shortest_bonds_A": {"Mo": [2.49, 2.5, 2.58, 2.58, 2.6, 2.69, 2.72, 2.74, 2.74, 2.8]}, "widening_over_the_clean_boundary_A": -0.09, "grains'_slide_from_the_start_A": 0.19, "largest_change_in_a_distance_under_3.5_A_from_the_start_A": 0.17, "guest's_Bader_charge_e": -0.65}, "notes_on_the_results": {"doubts": ["In r²SCAN and PBEsol and LAK this cell or the clean one lacks the second, refined self-consistent run, so their difference is less sure.", "In the transmission's longer slab r²SCAN leaves a force of 0.11 eV/Å on a relaxed atom."]}}], "the_boundary": {"about": "In r²SCAN, for the clean boundary in the periodic bicrystal. A bond joins atoms within 3.8 Å. An atom is disturbed if its neighbours lie, as a root mean square, over a tenth of the shortest bond from their places in either grain.", "lattice_constants_A": [3.151, 3.151, 3.151], "energy_J_m2": 2.285, "excess_volume_A3_per_A2": 0.18, "repeat's_area_A2": 49.6, "the_boundary's_plane_is": "no mirror or glide plane", "disturbed_atoms_per_nm2": 36.3, "net_bonds_missing_per_nm2": 8.1, "shortest_distances_A": {"bicrystal": {"Mo–Mo": 2.51}, "bulk": {"Mo–Mo": 2.73}}}, "structure_at_2.01_guests_per_nm2": {"guest's_place_among_the_atoms_between_counted_from_0": 30, "repeat_in_the_plane_A": [[4.9818, -4.9818, 0.0], [4.9818, 4.9818, 0.0]], "lower_crystal": {"fills_the_heights_below_A": 2.612, "vectors_A": [[2.9891, -0.9964, 0.0], [0.9964, 2.9891, 0.0], [-1.9927, -0.9964, 1.5754]], "atoms_A": [["Mo", 4.482, -1.494, 6.55]]}, "atoms_between_A": [["Mo", 8.468, 0.498, 3.406], ["Mo", 4.482, -1.494, 3.402], ["Mo", 5.48, 1.495, 3.403], ["Mo", 1.493, -0.498, 3.401], ["Mo", 2.491, 2.49, 3.403], ["Mo", 6.477, -0.497, 4.974], ["Mo", 2.494, -2.491, 4.967], ["Mo", 3.484, 0.499, 4.97], ["Mo", 4.484, 3.487, 4.975], ["Mo", 5.479, -3.486, 4.965], ["Mo", 1.493, -0.5, 6.543], ["Mo", 4.488, -1.497, 6.548], ["Mo", 2.492, 2.493, 6.558], ["Mo", 5.48, 1.493, 6.554], ["Mo", 8.468, 0.492, 6.561], ["Mo", 5.479, -3.487, 8.102], ["Mo", 3.484, 0.501, 8.114], ["Mo", 2.501, -2.492, 8.108], ["Mo", 6.475, -0.489, 8.147], ["Mo", 4.487, 3.476, 8.155], ["Mo", 1.475, -0.491, 9.673], ["Mo", 4.52, -1.49, 9.682], ["Mo", 5.48, 1.508, 9.689], ["Mo", 7.486, -2.446, 9.706], ["Mo", 8.443, 0.448, 9.711], ["Mo", 2.638, -2.416, 11.156], ["Mo", 5.459, -3.518, 11.154], ["Mo", 3.342, 0.437, 11.197], ["Mo", 6.333, -0.362, 11.373], ["Mo", 4.672, 3.286, 11.408], ["Ni", 7.387, -2.349, 12.442], ["Mo", 8.491, 0.144, 12.734], ["Mo", 1.414, 0.098, 13.095], ["Mo", 4.786, -1.941, 13.126], ["Mo", 4.258, 1.111, 13.39], ["Mo", 6.868, 2.139, 13.44], ["Mo", 6.148, 0.053, 14.803], ["Mo", 5.007, 3.228, 14.799], ["Mo", 2.105, 2.122, 14.869], ["Mo", 3.113, -0.844, 14.902], ["Mo", 4.147, -3.761, 14.948], ["Mo", 8.089, -0.838, 16.387], ["Mo", 5.106, -1.835, 16.405], ["Mo", 1.138, 0.153, 16.396], ["Mo", 4.116, 1.155, 16.419], ["Mo", 7.059, 2.15, 16.43], ["Mo", 6.102, 0.153, 17.976], ["Mo", 5.091, 3.148, 17.981], ["Mo", 7.097, -2.832, 17.993], ["Mo", 4.11, -3.825, 18.007], ["Mo", 3.108, -0.838, 17.993], ["Mo", 8.09, -0.846, 19.55], ["Mo", 7.091, 2.141, 19.557], ["Mo", 5.1, -1.841, 19.555], ["Mo", 1.117, 0.15, 19.553], ["Mo", 4.106, 1.151, 19.557], ["Mo", 6.1, 0.153, 21.138], ["Mo", 5.102, 3.144, 21.139], ["Mo", 4.106, -3.83, 21.143], ["Mo", 3.111, -0.843, 21.14], ["Mo", 7.097, -2.838, 21.141], ["Mo", 5.101, -1.842, 22.705], ["Mo", 4.106, 1.148, 22.704], ["Mo", 8.092, -0.845, 22.705], ["Mo", 7.095, 2.143, 22.704], ["Mo", 1.118, 0.151, 22.704]], "upper_crystal": {"fills_the_heights_above_A": 23.498, "vectors_A": [[2.9891, 0.9964, 0.0], [-0.9964, 2.9891, 0.0], [-0.9964, -1.9927, 1.5754]], "atoms_A": [["Mo", 7.097, 2.143, 19.559]]}}, "run_times": ["r²SCAN relaxation between two leads, in our DFT code (106 atoms): 16 s on one H200.", "r²SCAN relaxation of a bicrystal and its third vector, in our DFT code, 4 runs (82 to 164 atoms): 34 to 914 s each on 32 vCPUs (AMD EPYC, Intel Xeon).", "r²SCAN relaxation between two leads, in our DFT code, 2 runs (106 to 212 atoms): 224 to 1,296 s each on 32 vCPUs (AMD EPYC, AMD EPYC 9755).", "r²SCAN transmission in our DFT code, 2 runs (166 to 332 atoms): 199 to 699 s each on one H100.", "PBEsol transmission in our DFT code (332 atoms): 570 s on one H100.", "LAK transmission in our DFT code, 2 runs (166 to 332 atoms): 234 to 787 s each on one H100.", "PBEsol transmission in our DFT code, 2 runs (166 atoms): 1,886 to 5,648 s each on 32 vCPUs (AMD EPYC, Intel Xeon).", "r²SCAN transmission in our DFT code (166 atoms): 2,082 s on 32 vCPUs (AMD EPYC).", "LAK transmission in our DFT code (166 atoms): 5,562 s on 32 vCPUs (Intel Xeon)."]}